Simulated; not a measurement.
{"material": "amorphous InLaO₃ on 4H-SiC", "family": "amorphous insulators on GaN and silicon carbide", "design": {"channel": "4H-SiC", "host": "La", "guest": "In", "share": 0.5, "nitrogen": 0}, "what": "band alignment of amorphous InLaO₃ on 4H-SiC(0001)", "method": "The line-up is the mean of 10 stacks in r²SCAN, and the insulator's edges are the median of 6 vibrating cells in dielectric-dependent PBE0. All were quenched with the learned potential PET-MAD. The channel's edges are HSE06's, with spin–orbit coupling. The code is our DFT code, but for the channel's lattice and spin–orbit shift and the permittivity, which are VASP's. The interfaces are abrupt, with no interlayer. A stack has a gap if r²SCAN gives it over 0.3 eV at its one k-point. The others are averaged in, and the barriers are unsound if they are the majority. The optical permittivity is from r²SCAN in VASP.", "check_against_measurements": {"summary": "Barriers for holes were compared with 18 photoemission values from three groups, mostly of simple oxides on GaN. A change of insulator within one group's values was 0.63 eV off, against 1.03 eV for predicting no change, but among the metal oxides alone it was hardly better than predicting no change. Barriers for electrons failed the same check (1.6 eV off, no better than no change), and oxynitrides, the interface's own dipole and the other properties are unchecked.", "properties": {"barrier for holes": {"bar": "missed, with an error in a change of 0.63 eV, where 0.5 was allowed and predicting no change gives 1.03", "least_change_taken_as_resolved": "0.65 eV"}}, "failed": {"barrier for electrons": "an error in a change of 1.63 eV, against a bar of 0.50 and 1.60 for predicting no change"}}, "known_limit": "Against 12 measured cases on GaN and SiC, ten of this method's conduction edges were within about 0.8 eV, as often high as low. MgO's was about 3 eV too low, and that of an oxide of Al and Ti 1.5 eV too high. So a change in the barrier for electrons between insulators was no better than predicting none.", "caveats": ["By our own rule, a cell is partly crystallised if its cations' strongest Bragg peak is over half a perfect crystal's. Glassy ones have 0.15 to 0.4 of it, and some lie between.", "The hybrid's gaps of these glasses can miss those of real films by about 2 eV either way. Silica's is 9.9 eV against a measured 8.9 (Afanas'ev and Stesmans, 2000), and MgO's barriers on GaN are 2.3 eV for holes and 0.1 for electrons, against a measured 1.2 and 2.8 (Supardan and colleagues, 2019)."], "percent_of_stacks_with_a_gap": 20.0, "channel_gap_ev": 3.137, "values": {"electron_barrier_ev": null, "hole_barrier_ev": null, "insulator_gap_ev": 3.831, "density_g_cm3": 6.37, "optical_permittivity": 4.202}, "standard_errors_of_sampling": {"electron_barrier_ev": 0.131, "hole_barrier_ev": 0.126, "insulator_gap_ev": 0.044, "density_g_cm3": 0.045, "optical_permittivity": 0.027}, "partly_crystallised_but_counted_with_the_rest": {"stacks": "2 of 10", "cells_of_the_glass": "0 of 6"}, "definitions": "The barrier for holes is the channel's valence edge less the insulator's, and that for electrons is the insulator's conduction edge less the channel's. By our own rule, the glass's valence edge passes over one filled level for every 20 anions, which in oxides usually puts it 0.2 to 0.7 eV under the highest, and with nitrogen can put it further. Its conduction edge passes over up to as many empty levels that are spread over fewer than ten atoms.", "notes_on_the_results": {"why_null": "Most of this design's stacks have no gap, so charge can cross their interfaces and pin the line-up. The mean barriers are left null, as are those of each stack with no gap."}, "run_times": ["r²SCAN and HSE06 on the channel's crystal in our DFT code (8 atoms): 8 s on 16 vCPUs (Intel Xeon).", "melt, quench and vibrations of the glass with PET-MAD, 6 runs (100 atoms): 862 to 1,964 s each on 4 vCPUs (AMD EPYC, Intel Xeon).", "r²SCAN relaxation of the glass in our DFT code, 6 runs (100 atoms): 172 to 938 s each on 16 vCPUs (AMD EPYC, Intel Xeon).", "levels of the glass in our DFT code, once with HSE06 and twice with dielectric-dependent PBE0, 6 runs (100 atoms): 306 to 519 s each on 16 vCPUs (AMD EPYC, Intel Xeon).", "melt and quench of the insulator on the channel with PET-MAD, 10 runs (275 atoms): 646 to 1,618 s each on 16 vCPUs (AMD EPYC, Intel Xeon).", "r²SCAN relaxation of the stack in our DFT code, 10 runs (371 atoms): 220 to 592 s each on 16 vCPUs (AMD EPYC, Intel Xeon)."]}